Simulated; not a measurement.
{"formula": "CaAgO2", "space_group": "C2/m", "property": "plasma frequency and Fermi velocity", "method": {"name": "r²SCAN", "program": "The DFT code and BoltzTraP2 26.3.1", "known_error": "In our tests on 28 metals, its plasma frequencies missed the measured ones by 13% in the median and were mostly too high, most of all in the magnets Fe and FeSn, at 1.7 and 2.6 times the measured."}, "notes": ["BoltzTraP2 interpolated the bands from 1479 irreducible k-points. The sums over the Fermi surface are at 300 K, without spin–orbit coupling. The plasma frequency is Drude's, unscreened. All electrons are taken to have one mean free path λ, which isn't calculated. Correlations that make electrons heavier are left out."], "caution": "Some of these results are doubtful; see the notes after them.", "values": {"plasma_frequency_eV": 0.33, "rms_fermi_velocity_1e5_m_per_s": 1.86, "resistivity_times_mean_free_path_1e-16_ohm_m2": 916, "lowest_plasma_frequency_eV": 0.22, "highest_plasma_frequency_eV": 0.41, "resistivity_times_mean_free_path_along_best_axis_1e-16_ohm_m2": 644, "resistivity_times_mean_free_path_along_worst_axis_1e-16_ohm_m2": null}, "structure": {"cell": {"a": 6.818, "b": 9.211, "c": 3.403, "beta": 91.44}, "sites": [["Ag", "2a", 0, 0, 0], ["Ag", "2b", 0, 0.5, 0], ["Ca", "4f", 0.25, 0.25, 0.5], ["O", "4g", 0, 0.2286, 0], ["O", "4i", 0.2499, 0, 0.3636]], "relaxed_in": "r²SCAN", "starting_structure": "a calculated one from the Alexandria database"}, "ground_state": {"method": "r²SCAN", "program": "dft", "energy_above_hull_meV_per_atom": 0, "magnetic_order": "none"}, "notes_on_the_results": {"notes": ["The plasma frequency is 0.41 eV along b, 0.34 at 4° from [101] and 0.22 at 22° from c, with a root mean square of 0.33. On their own k-mesh, these sums have 0.017 states per eV and atom at the Fermi level.", "The resistivity times λ is 644 × 10⁻¹⁶ Ω m² along b, 924 at 15° from the normal to the bc plane and 1600 at 15° from c, with a harmonic mean of 916. A product of over 999 isn't given as a value, since it is only rough, and the k-mesh's noise can make it far too low.", "In this method it has few carriers, whose number rests on a slight overlap of the bands, so these figures are only rough.", "The remaining notes are on the crystal's structure and ground state.", "The ground state's bands, in r²SCAN, touch or overlap only slightly, and that functional can close a real gap."]}, "run_times": {"this_property": ["r²SCAN single point with band energies, 5 runs (8 atoms, 384 k-points): from 11 s (bands at 200 k-points) to 19 s (bands at 1,479 k-points) on 16 vCPUs (AMD EPYC), summing to 69 s.", "BoltzTraP2, band interpolation and Boltzmann transport, 3 runs (8 atoms, 2 bands): from 2 s (200 irreducible k-points) to 10 s (1,479 irreducible k-points) on 4 vCPUs (AMD EPYC), summing to 15 s.", "Together these used 19 vCPU-minutes."]}}